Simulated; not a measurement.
{"formula": "C6H10Cl6O2", "space_group": "P2_1/c", "property": "orbital make-up of the electronic states", "method": {"name": "r²SCAN+rVV10, with Löwdin's projections of the states", "program": "our DFT code", "known_error": "In our tests on 61 crystals, our DFT code and VASP agreed within 0.05 eV on a centre and 1 point on a share nine times in ten, but another choice of orbitals often changes a share by 10 to 60% of itself, and typically moves a centre by 0.1 eV, or by 0.3 for an early metal's d and 0.7 for a metal's p."}, "notes": ["Our DFT code projects the states on free atoms' orbitals, made orthogonal by Löwdin's method, and our own script averages over energy, so counts and shares are approximate.", "A shell's centre is the mean energy of the middle 80% of its filled states, over all its element's atoms, and its marks are the means around their 10% and 90% points. Its count includes its share of the bonds, so a formally empty shell has one too.", "Energies are from the valence-band top, and states are counted down to −12 eV. A shell may have gaps between its marks, so its centre is a mean and needn't be a level. Weight in a distant band can pull a mark far out, and the centre too.", "The shares of the highest filled and the lowest empty state are means over any states that are degenerate with them. Those within 0.3 eV can differ, since a flatter band nearby can outweigh that state.", "The remaining notes are on the crystal's structure and ground state.", "In a crystal of molecules, the gap in r²SCAN+rVV10 was typically 35 to 45% narrower than by G₀W₀ in our tests."], "caution": "Some of these results are doubtful; see the notes after them.", "structure": {"cell": {"a": 5.827, "b": 9.2, "c": 11.951, "beta": 107.53}, "sites": [["C", "4e", 0.0009, 0.1492, 0.0191], ["C", "4e", 0.1744, 0.5477, 0.4498], ["C", "4e", 0.4506, 0.0341, 0.2993], ["H", "4e", 0.078, 0.691, 0.5701], ["H", "4e", 0.0474, 0.2406, 0.0799], ["H", "4e", 0.1015, 0.5102, 0.3587], ["H", "4e", 0.347, 0.6013, 0.4609], ["H", "4e", 0.4059, 0.0509, 0.2049], ["O", "4e", 0.2215, 0.0757, 0.0263], ["Cl", "4e", 0.2334, 0.5211, 0.1409], ["Cl", "4e", 0.3111, 0.6307, 0.8216], ["Cl", "4e", 0.3381, 0.1831, 0.3608]], "relaxed_in": "r²SCAN+rVV10", "starting_structure": "a measured one from the Crystallography Open Database"}, "values": {"filled_shells": {"C 2p": {"electrons_per_atom": 2.6, "centre_eV": -5.61, "lower_mark_eV": -8.1, "upper_mark_eV": -2.5}, "H 1s": {"electrons_per_atom": 0.7, "centre_eV": -5.35, "lower_mark_eV": -10.2, "upper_mark_eV": -1.7}, "O 2p": {"electrons_per_atom": 4.5, "centre_eV": -3.61, "lower_mark_eV": -8.5, "upper_mark_eV": -0.3}, "Cl 3p": {"electrons_per_atom": 5.1, "centre_eV": -3.09, "lower_mark_eV": -6.6, "upper_mark_eV": -1.6}}, "shares_within_0.3_eV_of_the_valence_band_top_percent": {"O 2p": 63, "C 2p": 21, "H 1s": 10, "Cl 3p": 3, "the rest": 4}, "shares_within_0.3_eV_of_the_conduction_band_bottom_percent": {"Cl 3p": 44, "C 2p": 12, "H 1s": 1, "the rest": 43}, "shares_of_the_highest_filled_state_percent": {"O 2p": 63, "C 2p": 23, "H 1s": 8, "Cl 3p": 2, "the rest": 4}, "shares_of_the_lowest_empty_state_percent": {"Cl 3p": 45, "C 2p": 10, "H 1s": 1, "the rest": 44}}, "ground_state": {"method": "r²SCAN+rVV10", "program": "our DFT code", "energy_above_hull_meV_per_atom": 272, "magnetic_order": "none"}, "notes_on_the_results": {"notes": ["What a shell has below the lowest energy that is counted, as in the 2s bands of N, O and F, is left out, so its count can be short. That limit may run through a band here, so the marks and centres of H 1s may depend on it.", "The rest of the states lies in shells that aren't named, such as most elements' outer s, or in no orbital, as between the atoms. At the conduction-band bottom it is so large that the named shells are a poor description.", "The remaining notes are on the crystal's structure and ground state.", "Its volume ends 8% smaller than in the measured structure from which it began. The calculation leaves out thermal and zero-point expansion."]}, "run_times": {"this_property": ["Our DFT code, r²SCAN+rVV10 single point with density of states (48 atoms, 45 k-points, 300-point k-mesh for the density of states): 76 s on 16 vCPUs (AMD EPYC)."]}}